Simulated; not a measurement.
{"formula": "In2Sn3S7", "space_group": "P2_1/m", "property": "electric field gradients and quadrupole couplings", "method": {"name": "r²SCAN", "program": "dft", "known_error": "In our tests on 74 crystals, 83 quadrupole couplings of various elements lay typically 10% from the measured ones, and within 25% four times in five, though small ones can be far off."}, "notes": ["The gradients are for atoms at rest. Vzz is the tensor's principal value of largest size. A coupling is the size of eQVzz/h, for the isotope's tabulated quadrupole moment Q (Stone, IAEA, INDC(NDS)-0833, 2021). A site's number counts its element's sites in the structure's order.", "Spin–orbit coupling is left out, which can move the gradients at and beside In and Sn. In our tests it moved some heavy elements' by next to nothing, and Bi's in Bi₂Se₃ by over half."], "caution": "Some of these results are doubtful; see the notes after them.", "structure": {"cell": {"a": 11.529, "b": 3.791, "c": 13.237, "beta": 105.67}, "sites": [["In", "2e", 0.0193, 0.25, 0.1247], ["In", "2e", 0.9717, 0.25, 0.6095], ["Sn", "2e", 0.302, 0.25, -0.0152], ["Sn", "2e", 0.3414, 0.25, 0.7202], ["Sn", "2e", 0.3894, 0.25, 0.389], ["S", "2e", 0.1053, 0.25, 0.8191], ["S", "2e", 0.1555, 0.25, 0.3275], ["S", "2e", 0.5892, 0.25, 0.734], ["S", "2e", 0.6037, 0.25, 0.1266], ["S", "2e", 0.6195, 0.25, 0.475], ["S", "2e", 0.8603, 0.25, 0.9394], ["S", "2e", 0.8833, 0.25, 0.4104]], "relaxed_in": "r²SCAN", "starting_structure": "a calculated one from the Materials Project"}, "values": {"sites": {"In1": {"Vzz_1e21_V_per_m2": 3.58, "asymmetry": 0.48, "Vzz_axis": "towards a neighbouring S", "isotope": "115In", "quadrupole_coupling_size_MHz": 66.8, "highest_NQR_line_MHz": 10.9}, "In2": {"Vzz_1e21_V_per_m2": -2.43, "asymmetry": 0.91, "Vzz_axis": "along b", "isotope": "115In", "quadrupole_coupling_size_MHz": 45.4, "highest_NQR_line_MHz": 7.03}, "Sn1": {"Vzz_1e21_V_per_m2": -6.27, "asymmetry": 0.05}, "Sn2": {"Vzz_1e21_V_per_m2": -5.85, "asymmetry": 0.66}, "Sn3": {"Vzz_1e21_V_per_m2": -2.26, "asymmetry": 0.21}, "S1": {"Vzz_1e21_V_per_m2": 3.76, "asymmetry": 0.35, "isotope": "33S", "quadrupole_coupling_size_MHz": 6.31, "highest_NQR_line_MHz": 3.22}, "S2": {"Vzz_1e21_V_per_m2": 7.0, "asymmetry": 0.1, "isotope": "33S", "quadrupole_coupling_size_MHz": 11.7, "highest_NQR_line_MHz": 5.88}, "S3": {"Vzz_1e21_V_per_m2": -9.72, "asymmetry": 0.65, "isotope": "33S", "quadrupole_coupling_size_MHz": 16.3, "highest_NQR_line_MHz": 8.72}, "S4": {"Vzz_1e21_V_per_m2": -8.51, "asymmetry": 0.05, "isotope": "33S", "quadrupole_coupling_size_MHz": 14.3, "highest_NQR_line_MHz": 7.14}, "S5": {"Vzz_1e21_V_per_m2": -4.87, "asymmetry": 0.2, "isotope": "33S", "quadrupole_coupling_size_MHz": 8.17, "highest_NQR_line_MHz": 4.11}, "S6": {"Vzz_1e21_V_per_m2": -4.09, "asymmetry": 0.01, "isotope": "33S", "quadrupole_coupling_size_MHz": 6.86, "highest_NQR_line_MHz": 3.43}, "S7": {"Vzz_1e21_V_per_m2": -2.44, "asymmetry": 0.72, "isotope": "33S", "quadrupole_coupling_size_MHz": 4.1, "highest_NQR_line_MHz": 2.22}}}, "ground_state": {"method": "r²SCAN", "program": "dft", "energy_above_hull_meV_per_atom": 41, "magnetic_order": "none"}, "notes_on_the_results": {"notes": ["By Löwdin's projections, In1's p orbital along the axis of Vzz holds 0.51 electrons, and the two across it 0.52 each on average; In2's p orbital along the axis of Vzz holds 0.52 electrons, and the two across it 0.51 each on average. These counts move charge from anions to cations, so they compare only between sites with like neighbours, and to about 0.03 electron. In our tests an imbalance of under 0.2 electron followed the gradient poorly.", "Where the asymmetry is near 1, Vzz's sign and axis say little.", "The remaining notes are on the crystal's structure and ground state.", "At its size, the gap in r²SCAN is typically 20 to 40% too narrow, by our tests, and can be under half the real one."]}, "run_times": {"this_property": ["r²SCAN single point with electric field gradients (24 atoms, 72 k-points): 13 s on 16 vCPUs (AMD EPYC).", "r²SCAN single point (24 atoms, 72 k-points): 20 s on 16 vCPUs (AMD EPYC).", "Together these used 8.8 vCPU-minutes."]}}